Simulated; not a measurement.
{"formula": "BaRh2Si9", "space_group": "C2/c", "property": "band gap", "method": {"name": "HSE06, without phonons or spin–orbit coupling, but for the values that name the coupling", "program": "dft"}, "notes": ["HSE06's band edges were sought on its k-mesh, at points where the ground state's bands lie at or near their edges, and where its own levels pointed to a narrower gap. So a place that symmetry doesn't fix is usually taken from those bands, and is only rough.", "The change that spin–orbit coupling makes to the gap is from HSE06 made self-consistent with it.", "Coordinates of k are in the reciprocal axes of the conventional cell."], "values": {"band_gap_eV": 0.34, "gap_type": "indirect", "valence_top_at": "near k = (0.06, 0, 0.31)", "conduction_bottom_at": "near k = (0.02, 1, 0.14)", "least_direct_gap_eV": 0.54, "least_direct_gap_at": "near k = (0.04, 1, 0.14)", "band_gap_with_spin_orbit_eV": 0.34, "least_direct_gap_with_spin_orbit_eV": 0.53}, "structure": {"cell": {"a": 6.235, "b": 21.366, "c": 6.249, "beta": 90.36}, "sites": [["Ba", "4e", 0, 0.1869, 0.25], ["Rh", "4e", 0, 0.569, 0.25], ["Rh", "4e", 0, 0.9318, 0.25], ["Si", "4e", 0, 0.7504, 0.25], ["Si", "8f", 0.0006, 0.3402, 0.5248], ["Si", "8f", 0.1264, 0.0435, 0.1113], ["Si", "8f", 0.128, 0.4555, 0.3889], ["Si", "8f", 0.2267, 0.159, 0.7528]], "relaxed_in": "r²SCAN", "starting_structure": "a calculated one from the Materials Project"}, "ground_state": {"method": "r²SCAN", "program": "dft", "energy_above_hull_meV_per_atom": 11, "band_gap_eV": 0.13, "magnetic_order": "none"}, "notes_on_the_results": {"on_the_method": {"known_error": "In our tests on 13 compounds of Ru, Rh or Os without moments, to which it gave under 2.3 eV, HSE06's gap was always wider than the measured one, by 0.35 eV on average."}}, "run_times": {"this_property": ["HSE06 single point with band energies, 3 runs (24 atoms, 36 k-points): from 28 s (bands at 5 k-points) to 38 s (bands at 10 k-points) on 32 vCPUs (AMD EPYC), summing to 1.7 min.", "HSE06 single point with band energies, 3 runs (24 atoms, 10 k-points): from 27 s (bands at 5 k-points) to 35 s (bands at 10 k-points) on 16 vCPUs (AMD EPYC), summing to 94 s.", "r²SCAN+SOC single point with band energies (24 atoms, 36 k-points, with a search for the band edges over many further k-points): 30 s on 16 vCPUs (AMD EPYC).", "HSE06+SOC single point with band energies, 3 runs (24 atoms, 10 k-points): from 2.1 min (bands at 3 k-points) to 3.4 min (bands at 10 k-points) on 32 vCPUs, summing to 8.6 min.", "Together these used 6.0 vCPU-hours."]}}